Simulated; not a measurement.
{"series": "Ions by the loss of X from In(OtBu)X, in the gas", "what_changes": "the ligand X", "about": "These values are gathered from the members' own records, and the series may have further members that aren't given here. A pair of members is compared in the methods that have both. The methods disagree on it if two put it in opposite orders, each by more than any stated margin, and it's otherwise too close to tell if one is within that margin. Signs are counted likewise. A percentage is null where the mean size is within the margin. Agreement between methods doesn't show that they're right.", "quantities": [{"quantity": "the threshold at 0 K of dissociative attachment, with the electron on what is lost, in eV", "methods_and_checks": ["A threshold is the least energy that an electron has to bring for the parts at rest, with no barrier or resonance calculated, and a negative one means that the step gives out energy. Single points in PySCF, in a triple-zeta basis with diffuse functions (quadruple zeta for CCSD(T)), on ωB97X-D3(BJ) structures, with a shared spin–orbit shift and, unless the value is vertical, zero-point energy. A member may never have been made. Each ion has the lowest form that any start reached. Other isomers weren't searched for, and may lie lower. Thresholds of attachment aren't checked against measurements."], "members": [{"member": "e⁻ + InH(OtBu) → In(OtBu) + H⁻ (X = H)", "ωB97M-V": 0.16, "PBE0-D3(BJ)": 0.31, "r²SCAN-D4": 0.36, "B2GP-PLYP-D3(BJ)": 0.23, "CCSD(T)": 0.11}, {"member": "e⁻ + InMe(OtBu) → In(OtBu) + CH3⁻ (X = Me)", "ωB97M-V": 0.63, "PBE0-D3(BJ)": 0.76, "r²SCAN-D4": 0.79, "B2GP-PLYP-D3(BJ)": 0.6, "CCSD(T)": 0.55}, {"member": "e⁻ + InCl(OtBu) → In(OtBu) + Cl⁻ (X = Cl)", "ωB97M-V": -1.52, "PBE0-D3(BJ)": -1.38, "r²SCAN-D4": -1.29, "B2GP-PLYP-D3(BJ)": -1.55, "CCSD(T)": -1.56}], "agreement": {"margin": 0.05, "all methods": {"on_each_member's_sign": {"agree": 3, "disagree": 0}, "on_each_pair's_order": {"agree": 3, "disagree": 0}}, "PBE0-D3(BJ) against ωB97M-V": {"on_each_member's_sign": {"agree": 3, "disagree": 0}, "on_each_pair's_order": {"agree": 3, "disagree": 0}, "mean_difference": 0.14, "mean_absolute_difference_as_percent_of_the_mean_size": 18.2, "mean_absolute_difference_in_changes_between_members_as_percent_of_their_mean_size": 0.9}, "r²SCAN-D4 against ωB97M-V": {"on_each_member's_sign": {"agree": 3, "disagree": 0}, "on_each_pair's_order": {"agree": 3, "disagree": 0}, "mean_difference": 0.197, "mean_absolute_difference_as_percent_of_the_mean_size": 25.5, "mean_absolute_difference_in_changes_between_members_as_percent_of_their_mean_size": 3.3}, "B2GP-PLYP-D3(BJ) against ωB97M-V": {"on_each_member's_sign": {"agree": 3, "disagree": 0}, "on_each_pair's_order": {"agree": 3, "disagree": 0}, "mean_difference": 0.00333, "mean_absolute_difference_as_percent_of_the_mean_size": 5.6, "mean_absolute_difference_in_changes_between_members_as_percent_of_their_mean_size": 4.7}, "CCSD(T) against ωB97M-V": {"on_each_member's_sign": {"agree": 3, "disagree": 0}, "on_each_pair's_order": {"agree": 3, "disagree": 0}, "mean_difference": -0.0567, "mean_absolute_difference_as_percent_of_the_mean_size": 7.4, "mean_absolute_difference_in_changes_between_members_as_percent_of_their_mean_size": 1.9}}}, {"quantity": "the threshold at 0 K of dissociative ionisation, in eV", "methods_and_checks": ["A threshold is the least energy that an electron has to bring for the parts at rest, with no barrier or resonance calculated, and a negative one means that the step gives out energy. Single points in PySCF, in a triple-zeta basis with diffuse functions (quadruple zeta for CCSD(T)), on ωB97X-D3(BJ) structures, with a shared spin–orbit shift and, unless the value is vertical, zero-point energy. A member may never have been made. Each ion has the lowest form that any start reached. Other isomers weren't searched for, and may lie lower. The check that follows covers only the members that are marked as within it. On 16 measured thresholds of dissociative ionisation (of halomethanes, three hydrides and three carbonyls), ωB97M-V is off by a mean of 0.25 eV (2.1%), which passes the limit of 3% that was set beforehand, as do its trends."], "members": [{"member": "e⁻ + InH(OtBu) → In(OtBu)⁺ + H + 2 e⁻ (X = H)", "ωB97M-V": 9.06, "PBE0-D3(BJ)": 8.89, "r²SCAN-D4": 9.09, "B2GP-PLYP-D3(BJ)": 8.98, "CCSD(T)": 9.12}, {"member": "e⁻ + InMe(OtBu) → In(OtBu)⁺ + CH3 + 2 e⁻ (X = Me)", "ωB97M-V": 8.83, "PBE0-D3(BJ)": 8.69, "r²SCAN-D4": 8.7, "B2GP-PLYP-D3(BJ)": 8.78, "CCSD(T)": 8.89}, {"member": "e⁻ + InCl(OtBu) → In(OtBu)⁺ + Cl + 2 e⁻ (X = Cl)", "ωB97M-V": 10.21, "PBE0-D3(BJ)": 10.14, "r²SCAN-D4": 10.33, "B2GP-PLYP-D3(BJ)": 10.2, "CCSD(T)": 10.25}], "agreement": {"margin": 0.05, "all methods": {"on_each_member's_sign": {"agree": 3, "disagree": 0}, "on_each_pair's_order": {"agree": 3, "disagree": 0}}, "PBE0-D3(BJ) against ωB97M-V": {"on_each_member's_sign": {"agree": 3, "disagree": 0}, "on_each_pair's_order": {"agree": 3, "disagree": 0}, "mean_difference": -0.127, "mean_absolute_difference_as_percent_of_the_mean_size": 1.4, "mean_absolute_difference_in_changes_between_members_as_percent_of_their_mean_size": 7.2}, "r²SCAN-D4 against ωB97M-V": {"on_each_member's_sign": {"agree": 3, "disagree": 0}, "on_each_pair's_order": {"agree": 3, "disagree": 0}, "mean_difference": 0.00667, "mean_absolute_difference_as_percent_of_the_mean_size": 1.0, "mean_absolute_difference_in_changes_between_members_as_percent_of_their_mean_size": 18.1}, "B2GP-PLYP-D3(BJ) against ωB97M-V": {"on_each_member's_sign": {"agree": 3, "disagree": 0}, "on_each_pair's_order": {"agree": 3, "disagree": 0}, "mean_difference": -0.0467, "mean_absolute_difference_as_percent_of_the_mean_size": 0.5, "mean_absolute_difference_in_changes_between_members_as_percent_of_their_mean_size": 5.1}, "CCSD(T) against ωB97M-V": {"on_each_member's_sign": {"agree": 3, "disagree": 0}, "on_each_pair's_order": {"agree": 3, "disagree": 0}, "mean_difference": 0.0533, "mean_absolute_difference_as_percent_of_the_mean_size": 0.6, "mean_absolute_difference_in_changes_between_members_as_percent_of_their_mean_size": 1.4}}}, {"quantity": "the threshold at 0 K of dissociative attachment, with the electron on what remains, in eV", "methods_and_checks": ["A threshold is the least energy that an electron has to bring for the parts at rest, with no barrier or resonance calculated, and a negative one means that the step gives out energy. Single points in PySCF, in a triple-zeta basis with diffuse functions (quadruple zeta for CCSD(T)), on ωB97X-D3(BJ) structures, with a shared spin–orbit shift and, unless the value is vertical, zero-point energy. A member may never have been made. Each ion has the lowest form that any start reached. Other isomers weren't searched for, and may lie lower. Thresholds of attachment aren't checked against measurements."], "members": [{"member": "e⁻ + InH(OtBu) → In(OtBu)⁻ + H (X = H)", "ωB97M-V": 0.78, "PBE0-D3(BJ)": 0.65, "r²SCAN-D4": 0.73, "B2GP-PLYP-D3(BJ)": 0.64, "CCSD(T)": 0.68}, {"member": "e⁻ + InMe(OtBu) → In(OtBu)⁻ + CH3 (X = Me)", "ωB97M-V": 0.55, "PBE0-D3(BJ)": 0.45, "r²SCAN-D4": 0.34, "B2GP-PLYP-D3(BJ)": 0.44, "CCSD(T)": 0.45}, {"member": "e⁻ + InCl(OtBu) → In(OtBu)⁻ + Cl (X = Cl)", "ωB97M-V": 1.93, "PBE0-D3(BJ)": 1.89, "r²SCAN-D4": 1.97, "B2GP-PLYP-D3(BJ)": 1.86, "CCSD(T)": 1.81}], "agreement": {"margin": 0.05, "all methods": {"on_each_member's_sign": {"agree": 3, "disagree": 0}, "on_each_pair's_order": {"agree": 3, "disagree": 0}}, "PBE0-D3(BJ) against ωB97M-V": {"on_each_member's_sign": {"agree": 3, "disagree": 0}, "on_each_pair's_order": {"agree": 3, "disagree": 0}, "mean_difference": -0.09, "mean_absolute_difference_as_percent_of_the_mean_size": 8.3, "mean_absolute_difference_in_changes_between_members_as_percent_of_their_mean_size": 6.5}, "r²SCAN-D4 against ωB97M-V": {"on_each_member's_sign": {"agree": 3, "disagree": 0}, "on_each_pair's_order": {"agree": 3, "disagree": 0}, "mean_difference": -0.0733, "mean_absolute_difference_as_percent_of_the_mean_size": 9.2, "mean_absolute_difference_in_changes_between_members_as_percent_of_their_mean_size": 18.1}, "B2GP-PLYP-D3(BJ) against ωB97M-V": {"on_each_member's_sign": {"agree": 3, "disagree": 0}, "on_each_pair's_order": {"agree": 3, "disagree": 0}, "mean_difference": -0.107, "mean_absolute_difference_as_percent_of_the_mean_size": 9.8, "mean_absolute_difference_in_changes_between_members_as_percent_of_their_mean_size": 5.1}, "CCSD(T) against ωB97M-V": {"on_each_member's_sign": {"agree": 3, "disagree": 0}, "on_each_pair's_order": {"agree": 3, "disagree": 0}, "mean_difference": -0.107, "mean_absolute_difference_as_percent_of_the_mean_size": 9.8, "mean_absolute_difference_in_changes_between_members_as_percent_of_their_mean_size": 1.4}}}]}